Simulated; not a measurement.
{"formula": "MnFeSi2", "space_group": "P4/mmm", "property": "magnetic ground state among collinear orders", "method": {"name": "r²SCAN", "program": "dft", "known_error": "On metals of V to Ni other than oxides and halides in our tests, it told rightly whether a magnet has a net moment or is an antiferromagnet in 82 of 96, made strong magnets' net moments 14% too large on average, and gave moments to 13 of 22 that have no magnetic order. Its competing phases and elements may have used any of our builds. Put on one zero, their energies agreed within 0.13 meV per atom in nine of ten, but about one magnetic run in fifty ended in another state."}, "notes": ["The moments are spins alone, and a site's is that within a sphere whose radius is about 0.4 of its atom's shortest bond.", "Moments that are too large can reverse the polarisation's sign, as they do in iron.", "r²SCAN puts the magnetic metals Cr, Fe and Co too low in energy beside many of their compounds, so one that has been made can seem unstable, most of all where that element is among its competing phases.", "In our tests r²SCAN made most magnetic metals' net moments too large, a few by over half. A weak moment can be several times too large, and even a large one may not be real."], "caution": "Some of these results are doubtful; see the notes after them.", "structure": {"cell": {"a": 2.748, "c": 5.508}, "sites": [["Mn", "1a", 0, 0, 0], ["Fe", "1b", 0, 0, 0.5], ["Si", "2h", 0.5, 0.5, 0.251]], "relaxed_in": "r²SCAN", "starting_structure": "a calculated one from the Alexandria database"}, "values": {"magnetic_order": "ferromagnetic", "kind_of_order_is_decided_in_this_method": true, "net_moment_μB_per_formula_unit": 0.67, "magnetisation_T": 0.19, "site_moments_μB": {"Mn": 0.8, "Fe": -0.09}, "spin_polarisation_at_fermi_level_percent": -63, "list_of_orders": [{"order": "parallel spins", "energy_meV_per_magnetic_atom": 0}, {"order": "spins opposed in none of the Mn–Mn pairs at 2.75 Å, none at 3.88 Å and all at 5.51 Å", "energy_meV_per_magnetic_atom": 21}, {"order": "spins opposed in half of the Mn–Mn pairs at 2.75 Å, all at 3.88 Å and none at 5.51 Å", "energy_meV_per_magnetic_atom": 25}, {"order": "spins opposed in 1/4 of the Mn–Mn pairs at 2.75 Å, half at 3.88 Å and none at 5.51 Å", "energy_meV_per_magnetic_atom": 26}]}, "ground_state": {"method": "r²SCAN", "program": "dft", "energy_above_hull_meV_per_atom": 123}, "notes_on_the_results": {"notes": ["By their coarse meshes of k-points, the list's energies can be several meV off.", "The polarisation is averaged over about 0.1 eV, and is negative since it favours the minority spin.", "Another structure of this formula, one from the Materials Project in space group P2_1, lies 86 meV per atom below the crystal.", "This is the lowest state found from 18 collinear starts. The list's distances and energies, per Mn, are from rougher runs with fewer k-points, on the structure relaxed from parallel spins. With the two compared states relaxed and with the full k-points, the best other state (spins opposed in half of the pairs at 2.75 Å, all at 3.88 Å and none at 5.51 Å) lies 7.9 meV per Mn higher. The list leaves out further states, from +34 up.", "The best other state has relaxed into a structure that differs from the ground state's by a strain of up to 1.9%. A start with parallel spins that is relaxed from there reaches no clearly lower form."]}}